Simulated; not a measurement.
{"formula": "CaCuAl", "space_group": "Pnma", "property": "electric field gradients and quadrupole couplings", "method": {"name": "r²SCAN", "program": "dft", "known_error": "In our tests on 74 crystals, 83 quadrupole couplings of various elements lay typically 10% from the measured ones, and within 25% four times in five, though small ones can be far off."}, "notes": ["The gradients are for atoms at rest. Vzz is the tensor's principal value of largest size. A coupling is the size of eQVzz/h, for the isotope's tabulated quadrupole moment Q (Stone, IAEA, INDC(NDS)-0833, 2021)."], "caution": "Some of these results are doubtful; see the notes after them.", "values": {"sites": {"Ca": {"Vzz_1e21_V_per_m2": 1.83, "asymmetry": 0.14, "isotope": "43Ca", "quadrupole_coupling_size_MHz": 1.8, "highest_NQR_line_MHz": 0.386}, "Cu": {"Vzz_1e21_V_per_m2": 4.79, "asymmetry": 0.09, "Vzz_axis": "at 55° to its shortest bond (to Al)", "isotope": "63Cu", "quadrupole_coupling_size_MHz": 25.5, "highest_NQR_line_MHz": 12.8}, "Al": {"Vzz_1e21_V_per_m2": -1.18, "asymmetry": 0.07, "isotope": "27Al", "quadrupole_coupling_size_MHz": 4.18, "highest_NQR_line_MHz": 1.25}}}, "structure": {"cell": {"a": 7.024, "b": 4.332, "c": 7.774}, "sites": [["Ca", "4c", 0.0286, 0.25, 0.1732], ["Cu", "4c", 0.2888, 0.25, 0.8704], ["Al", "4c", 0.1361, 0.25, 0.5566]], "relaxed_in": "r²SCAN", "starting_structure": "a calculated one from the Alexandria database"}, "ground_state": {"method": "r²SCAN", "program": "dft", "energy_above_hull_meV_per_atom": 5, "magnetic_order": "none"}, "notes_on_the_results": {"notes": ["Among the atoms of Cu, Vzz lies along 2 different directions.", "By Löwdin's projections, Cu's d orbitals hold 9.73 electrons, and dxy + dx²−y² − (dxz + dyz)/2 − dz² is −0.01, with z along the axis of Vzz. These counts move charge from anions to cations, so they compare only between sites with like neighbours, and to about 0.03 electron. A positive imbalance makes Vzz more positive, but uneven p orbitals, which aren't counted, often outweigh it.", "At Ca and Al, a coarser mesh of k-points may change the gradient by up to a quarter, or by 0.04 × 10²¹ V/m² where it is small."]}, "run_times": {"this_property": ["r²SCAN single point with electric field gradients, 2 runs (12 atoms): 8 s (400 k-points) and 16 s (792 k-points) on 16 vCPUs (AMD EPYC).", "r²SCAN single point (12 atoms, 400 k-points): 11 s on 16 vCPUs (AMD EPYC).", "Together these used 9.3 vCPU-minutes."]}}